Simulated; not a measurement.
{"formula": "V3W3Mo2", "space_group": "Immm", "property": "orbital make-up of the electronic states", "method": {"name": "r²SCAN, with Löwdin's projections of the states", "program": "our DFT code", "known_error": "In our tests on 61 crystals, our DFT code and VASP agreed within 0.05 eV on a centre and 1 point on a share nine times in ten, but another choice of orbitals often changes a share by 10 to 60% of itself, and typically moves a centre by 0.1 eV, or by 0.3 for an early metal's d and 0.7 for a metal's p."}, "notes": ["Our DFT code projects the states on free atoms' orbitals, made orthogonal by Löwdin's method, and our own script averages over energy, so counts and shares are approximate.", "A shell's centre is the mean energy of the middle 80% of its filled states, over all its element's atoms, and its marks are the means around their 10% and 90% points. Its count includes its share of the bonds, so a formally empty shell has one too.", "Energies are from the Fermi level, and states are counted down to −17 eV. A shell may have gaps between its marks, so its centre is a mean and needn't be a level. Weight in a distant band can pull a mark far out, and the centre too.", "Densities of states are of both spins, and are converged to about 5%, except beside narrow peaks and in dips. Those at the Fermi level are averaged over about 0.1 eV, so beside a steep edge they take in its tail.", "The rest of the states lies in shells that aren't named, such as most elements' outer s, or in no orbital, as between the atoms. Most metals' empty p shells aren't projected on, so their neighbours' counts and shares take in part of that weight.", "These states are calculated without spin–orbit coupling, which would split W 5d."], "values": {"filled_shells": {"V 3d": {"electrons_per_atom": 3.9, "centre_eV": -1.7, "lower_mark_eV": -3.8, "upper_mark_eV": -0.4}, "W 5d": {"electrons_per_atom": 5.0, "centre_eV": -2.31, "lower_mark_eV": -4.2, "upper_mark_eV": -0.7}, "Mo 4d": {"electrons_per_atom": 5.3, "centre_eV": -2.62, "lower_mark_eV": -4.5, "upper_mark_eV": -0.8}}, "states_at_the_fermi_level_per_eV_per_atom": 0.5, "mean_states_per_eV_per_atom_in_ranges_from_the_fermi_level": {"−1.5 to 0 eV": 1.22, "−0.3 to 0 eV": 0.67, "0 to 0.3 eV": 0.45, "0 to 1.5 eV": 0.57}, "shares_at_the_fermi_level_percent": {"V 3d": 38, "W 5d": 26, "Mo 4d": 16, "the rest": 20}, "states_at_the_fermi_level_per_eV_per_atom_of_its_element": {"V 3d": 0.52, "W 5d": 0.34, "Mo 4d": 0.32}}, "structure": {"cell": {"a": 3.093, "b": 4.38, "c": 17.399}, "sites": [["V", "2a", 0, 0, 0], ["V", "4j", 0.5, 0, 0.3766], ["W", "2c", 0.5, 0.5, 0], ["W", "4j", 0.5, 0, 0.1235], ["Mo", "4i", 0, 0, 0.2501]], "relaxed_in": "r²SCAN", "starting_structure": "a calculated one from the Alexandria database"}, "ground_state": {"method": "r²SCAN", "program": "our DFT code", "energy_above_hull_meV_per_atom": 16, "magnetic_order": "none"}, "notes_on_the_results": {"notes": ["Within 1.5 eV of the Fermi level the density of states, per eV and atom and averaged over about 0.1 eV, is highest (1.62) at −0.85 eV. Within 1.5 eV of the Fermi level it is lowest (0.39) at +0.30 eV."]}, "run_times": {"this_property": ["Our DFT code, r²SCAN single point with density of states (8 atoms, 12×12×12 k-mesh, 22×22×22 k-mesh for the density of states): 67 s on 16 vCPUs (AMD EPYC)."]}}